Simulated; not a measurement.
{"formula": "TaCoB2", "space_group": "Pnma", "property": "Bader charges", "method": {"name": "r²SCAN, with Bader's analysis of the density", "program": "our DFT code", "known_error": "In our tests on over 100 crystals, our DFT code's and VASP's mean charges of an element differed by 0.01 e in the median, and by about 0.3 e at most, in perchlorates, where our DFT code's match a calculation with all the electrons."}, "notes": ["Sites are numbered by element in the order of the structure's list, and are given only where an element's atoms differ by 0.05 e or more.", "A Bader charge is not an oxidation state: in a salt it's usually smaller, and in an alloy it also counts how the atoms share the space.", "Our own script averages the atoms' charges, and gives any maximum of the density on a bond between two like atoms of a non-metal or metalloid to those atoms.", "Electrons between the atoms, as in an electride, count as an atom's unless the density has a maximum there.", "The values leave out spin–orbit coupling.", "The remaining notes are on the crystal's structure and ground state.", "r²SCAN puts the magnetic metals Cr, Fe and Co too low in energy beside many of their compounds, so one that has been made can seem unstable, most of all where that element is among its competing phases."], "values": {"mean_charges_e": {"Ta": 1.64, "Co": -0.18, "B": -0.73}, "charges_of_unlike_sites_e": {"B1": -0.76, "B2": -0.7}, "mean_basin_volumes_Å3": {"Ta": 11.4, "Co": 9.9, "B": 8.1}}, "structure": {"cell": {"a": 5.902, "b": 3.141, "c": 8.107}, "sites": [["Ta", "4c", 0.1373, 0.25, 0.1325], ["Co", "4c", 0.4919, 0.25, 0.8863], ["B", "4c", 0.1642, 0.25, 0.8292], ["B", "4c", 0.232, 0.25, 0.4247]], "relaxed_in": "r²SCAN", "starting_structure": "a calculated one from the Materials Project"}, "ground_state": {"method": "r²SCAN", "program": "our DFT code", "energy_above_hull_meV_per_atom": 18, "magnetic_order": "none"}, "notes_on_the_results": {"notes": ["The remaining notes are on the crystal's structure and ground state.", "The crystal lies 18 meV per atom above another structure of this formula, one from our own calculations in space group Pnma too but with its atoms arranged differently."]}, "run_times": {"this_property": ["Our DFT code, r²SCAN single point with Bader charges (16 atoms, 576 k-points): 16 s on 16 vCPUs (AMD EPYC)."]}}